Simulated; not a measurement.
{"formula": "TiOF2", "space_group": "C222_1", "property": "band gap", "method": {"name": "HSE06, without phonons or spin–orbit coupling, but for the values that name the coupling", "program": "dft"}, "notes": ["Coordinates of k are in the reciprocal axes of the conventional cell."], "caution": "The crystal's structure or ground state is in some doubt; see the notes after the results.", "values": {"band_gap_eV": 5.04, "gap_type": "direct", "valence_top_at": "zone-boundary point k = (0.5, 0.5, 0)", "conduction_bottom_at": "zone-boundary point k = (0.5, 0.5, 0)", "least_direct_gap_eV": 5.04, "band_gap_with_spin_orbit_eV": 5.04}, "measured": ["Measured on TiOF2 (cubic, Pm-3m): band gap 2.97 eV (powder, UV-Vis diffuse reflectance)."], "structure": {"cell": {"a": 4.936, "b": 8.914, "c": 9.032}, "sites": [["Ti", "8c", 0.2237, 0.153, 0.3775], ["O", "4a", 0.6994, 0, 0], ["O", "4b", 0, 0.6472, 0.25], ["F", "4b", 0, 0.0221, 0.25], ["F", "4b", 0, 0.2903, 0.25], ["F", "8c", 0.1258, 0.1896, 0.9918]], "relaxed_in": "r²SCAN", "starting_structure": "a calculated one from the Alexandria database"}, "ground_state": {"method": "r²SCAN", "program": "dft", "energy_above_hull_meV_per_atom": 28, "band_gap_eV": 3.8, "magnetic_order": "none"}, "notes_on_the_results": {"notes": ["The valence bands are as high at a point near k = (0.35, 0.81, 0), to within 0.01 eV.", "The conduction bands are as low at Γ, to within 0.01 eV.", "Spin–orbit coupling doesn't change the gap in r²SCAN on this structure, and so is taken not to change HSE06's.", "The remaining notes are on the crystal's structure and ground state.", "The crystal's relaxation moved far from the starting structure.", "The crystal's relaxation began in space group P2_1 with 16 atoms in the primitive cell, and ended within 0.03 Å of the higher symmetry of space group C222_1.", "The crystal lies 28 meV per atom above another structure of this formula, one from our own calculations in space group P3_121."], "on_the_method": {"known_error": "In our tests on 35 oxides of early transition metals to which it gave over 4 eV, HSE06's gap was always wider than the measured one, mostly an edge of absorption, by 1.0 eV on average."}}, "run_times": {"this_property": ["HSE06 single point with band energies (16 atoms, 32 k-points, bands at 4 k-points): 19 s on 16 vCPUs (AMD EPYC).", "r²SCAN+SOC single point with band energies (16 atoms, 48 k-points, with a search for the band edges over many further k-points): 29 s on 16 vCPUs (AMD EPYC).", "Together these used 13 vCPU-minutes.", "Of these, the runs added for a study of the band edges with spin–orbit coupling (methods run: r²SCAN+SOC) used 7.7 vCPU-minutes.", "A calculation may also rest on runs that weren't added for it."]}}